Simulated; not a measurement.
{"formula": "K2Mg5Sn3", "space_group": "I4/mmm", "property": "relaxed structure and formation energy", "method": {"name": "r²SCAN", "program": "dft", "known_error": "On alloys and other crystals with few anions or none in our tests, it missed measured formation enthalpies by 0.05 eV per atom and volumes by 1.5% on average. Its competing phases and elements may have used one too. Put on one zero, their energies agreed within 0.13 meV per atom in nine of ten, but about one magnetic run in fifty ended in another state."}, "notes": ["A learned potential took the relaxation's first steps, and DFT finished it. No distortion of lower symmetry was looked for, except any that an order of spins or orbitals brings, so the crystal may be unstable against one.", "The values with spin–orbit coupling rest on a further run, with no atom moved. All the others leave it out.", "The hull is built from a list of measured and predicted phases of these elements, in the same method. Most of those were relaxed by a learned potential and then loosely by DFT, which in a few left the potential's cell as it was.", "A label such as Mg1 counts that element's sites, in the structure's order.", "The formation energy is relative to bcc K, hcp Mg and grey Sn.", "Our list of phases has no other structure of this formula, so none was compared.", "r²SCAN puts grey tin, the reference for Sn, about 0.1 eV per atom too far below white tin, the metal (against the real difference in Mehl et al., arXiv:2010.07168). So a metal's formation energy can be about 0.1 eV too high for each Sn atom, as our fit to measured intermetallics also finds, with a wide scatter. That changes its energy above the hull only where elemental Sn is a competing phase."], "caution": "Some of these results are doubtful; see the notes after them.", "structure": {"cell": {"a": 4.965, "c": 23.402}, "sites": [["K", "4e", 0, 0, 0.3012], ["Mg", "2a", 0, 0, 0], ["Mg", "8g", 0, 0.5, 0.0798], ["Sn", "2b", 0, 0, 0.5], ["Sn", "4e", 0, 0, 0.1411]], "relaxed_in": "r²SCAN", "before_relaxation": {"source": "a calculated one from the Materials Project", "space_group": "I4/mmm", "cell": {"a": 4.965, "c": 23.313}, "sites": [["K", "4e", 0, 0, 0.3012], ["Mg", "2a", 0, 0, 0], ["Mg", "8g", 0, 0.5, 0.0801], ["Sn", "2b", 0, 0, 0.5], ["Sn", "4e", 0, 0, 0.141]]}}, "values": {"formation_energy_eV_per_atom": -0.274, "energy_above_hull_meV_per_atom": 0, "cohesive_energy_eV_per_atom": 2.28, "band_gap_eV": 0.0, "states_at_fermi_level_per_eV_per_atom": 0.29, "unenhanced_sommerfeld_coefficient_mJ_per_K2_per_mol_of_atoms": 0.68, "density_g_per_cm3": 3.2, "volume_Å3_per_atom": 28.84, "magnetic_order": "none", "formation_energy_with_spin_orbit_eV_per_atom": -0.275, "band_gap_with_spin_orbit_eV": 0.0, "states_at_fermi_level_with_spin_orbit_per_eV_per_atom": 0.3, "dimensions_of_bonding": 3, "is_polar": false, "nearest_neighbours_Å": {"Mg–Sn": 2.87, "Mg–Mg": 3.11, "K–Mg": 3.73}, "neighbours": {"K": "4 Mg at 3.73 Å, 5 Sn (1 at 3.75 and 4 at 3.76 Å) and 4 K at 4.25 Å", "Mg1": "8 Mg at 3.11 Å and 6 Sn (2 at 3.30 and 4 at 3.51 Å)", "Mg2": "4 Sn (2 at 2.87 and 2 at 3.11 Å), 7 Mg (2 at 3.11, 4 at 3.51 and 1 at 3.73 Å) and 2 K at 3.73 Å", "Sn1": "12 Mg (8 at 3.11 and 4 at 3.51 Å) [distorted cuboctahedron]", "Sn2": "5 Mg (4 at 2.87 and 1 at 3.30 Å) and 5 K (1 at 3.75 and 4 at 3.76 Å)"}, "lowest_mixture_of_other_formulas": [{"formula": "Mg2Sn", "space_group": "Fm-3m", "share_of_atoms": 0.6, "formation_energy_eV_per_atom": -0.26, "structure_is_from": "the Materials Project"}, {"formula": "K2MgSn", "space_group": "Cmcm", "share_of_atoms": 0.4, "formation_energy_eV_per_atom": -0.247, "structure_is_from": "OQMD"}], "energy_above_that_mixture_meV_per_atom": -19}, "notes_on_the_results": {"notes": ["The states at the Fermi level are averaged over about 0.1 eV. Its bands overlap so little that this average may be what gives it most of them, so they and the Sommerfeld coefficient are only rough.", "The relaxed crystal is itself among the listed phases, one from the Materials Project, and the Materials Project or the COD lists a sample in its space group.", "No moments survive from a start with parallel spins.", "It has no gap, as the valence and conduction bands overlap, by at least 0.14 eV.", "With spin–orbit coupling it has no gap, as the valence and conduction bands overlap by at least 0.13 eV. Without it there is none, as they overlap by at least 0.14 eV. The two overlaps come from different k-points, so a change in them needn't all be the coupling's."]}, "run_times": {"relaxation_and_ground_state": ["r²SCAN single point, 4 runs (10 atoms): from 6 s (100 k-points, light settings) to 19 s (49 k-points, spin-polarised) on 4 vCPUs (AMD EPYC), summing to 58 s.", "r²SCAN relaxation (10 atoms, 128 k-points, 6 steps): 9 s on 16 vCPUs (AMD EPYC).", "r²SCAN single point with band energies, 2 runs (10 atoms, 243 k-points): 8 s (bands at 87 k-points) and 15 s (bands at 258 k-points) on 16 vCPUs (AMD EPYC).", "r²SCAN single point with band energies, 2 runs (10 atoms, 243 k-points): 13 s (bands at 21 k-points) and 16 s (bands at 31 k-points) on 4 vCPUs (AMD EPYC).", "r²SCAN single point with density of states (10 atoms, 64 k-points, 512-point k-mesh for the density of states): 20 s on 4 vCPUs (Intel Xeon).", "r²SCAN+SOC single point with density of states (10 atoms, 64 k-points, 512-point k-mesh for the density of states): 13 s on 16 vCPUs (AMD EPYC).", "r²SCAN+SOC single point with band energies (10 atoms, 64 k-points, bands at 11 k-points): 7 s on 16 vCPUs (AMD EPYC).", "Together these used 21 vCPU-minutes."]}}